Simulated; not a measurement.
{"formula": "Ta3Nb4Pd", "space_group": "Pmmm", "property": "orbital make-up of the electronic states", "method": {"name": "r²SCAN, with Löwdin's projections of the states", "program": "our DFT code", "known_error": "In our tests on 61 crystals, our DFT code and VASP agreed within 0.05 eV on a centre and 1 point on a share nine times in ten, but another choice of orbitals often changes a share by 10 to 60% of itself, and typically moves a centre by 0.1 eV, or by 0.3 for an early metal's d and 0.7 for a metal's p."}, "notes": ["Our DFT code projects the states on free atoms' orbitals, made orthogonal by Löwdin's method, and our own script averages over energy, so counts and shares are approximate.", "A shell's centre is the mean energy of the middle 80% of its filled states, over all its element's atoms, and its marks are the means around their 10% and 90% points. Its count includes its share of the bonds, so a formally empty shell has one too.", "Energies are from the Fermi level, and states are counted down to −12 eV, or −17 for Ta 5d and Nb 4d. A shell may have gaps between its marks, so its centre is a mean and needn't be a level. Weight in a distant band can pull a mark far out, and the centre too.", "Densities of states are of both spins, and are converged to about 5%, except beside narrow peaks and in dips. Those at the Fermi level are averaged over about 0.1 eV, so beside a steep edge they take in its tail.", "The rest of the states lies in shells that aren't named, such as most elements' outer s, or in no orbital, as between the atoms. Most metals' empty p shells aren't projected on, so their neighbours' counts and shares take in part of that weight.", "These states are calculated without spin–orbit coupling, which would split Ta 5d."], "structure": {"cell": {"a": 3.316, "b": 4.693, "c": 9.048}, "sites": [["Ta", "1a", 0, 0, 0], ["Ta", "2r", 0, 0.5, 0.2528], ["Nb", "1f", 0.5, 0.5, 0], ["Nb", "1h", 0.5, 0.5, 0.5], ["Nb", "2s", 0.5, 0, 0.2531], ["Pd", "1c", 0, 0, 0.5]], "relaxed_in": "r²SCAN", "starting_structure": "a calculated one from the Alexandria database"}, "values": {"filled_shells": {"Ta 5d": {"electrons_per_atom": 4.0, "centre_eV": -1.78, "lower_mark_eV": -3.7, "upper_mark_eV": -0.4}, "Nb 4d": {"electrons_per_atom": 4.3, "centre_eV": -1.94, "lower_mark_eV": -4.2, "upper_mark_eV": -0.4}, "Pd 4d": {"electrons_per_atom": 9.1, "centre_eV": -4.03, "lower_mark_eV": -4.8, "upper_mark_eV": -2.1}}, "states_at_the_fermi_level_per_eV_per_atom": 0.89, "mean_states_per_eV_per_atom_in_ranges_from_the_fermi_level": {"−1.5 to 0 eV": 1.23, "−0.3 to 0 eV": 0.96, "0 to 0.3 eV": 0.96, "0 to 1.5 eV": 0.74}, "shares_at_the_fermi_level_percent": {"Nb 4d": 49, "Ta 5d": 32, "Pd 4d": 5, "the rest": 14}, "states_at_the_fermi_level_per_eV_per_atom_of_its_element": {"Ta 5d": 0.76, "Nb 4d": 0.87, "Pd 4d": 0.35}}, "ground_state": {"method": "r²SCAN", "program": "our DFT code", "energy_above_hull_meV_per_atom": 58, "magnetic_order": "none"}, "notes_on_the_results": {"notes": ["Within 1.5 eV of the Fermi level the density of states, per eV and atom and averaged over about 0.1 eV, is highest (1.46) at −0.55 eV. It stays above half of that from −2.28 to +0.72 eV, which reaches beyond those 1.5 eV. Within 1.5 eV of the Fermi level it is lowest (0.46) at +1.05 eV."]}, "run_times": {"this_property": ["Our DFT code, r²SCAN single point with density of states (8 atoms, 352 k-points, 2,240-point k-mesh for the density of states): 29 s on 16 vCPUs (Intel Xeon)."]}}